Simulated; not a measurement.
{"formula": "SrCa(CO3)2", "space_group": "Pmc2_1", "property": "point defect", "of": {"defect": "Sr vacancy"}, "method": {"name": "r²SCAN supercell at one k-point, searched from several starting structures in PBEsol, corrected for its size, and set against HSE06's band edges", "program": "VASP 6.6.1, with our DFT code for the band edges and the permittivity, and pydefect 0.10.1 for the correction", "known_error": "This sort of defect wasn't checked systematically, but donors' levels deeper than 0.1 eV were 0.4 eV from measured ones on average, and anion vacancies' 0.6 eV, and localised holes were up to 0.8 eV too deep; formation energies were 0.5 eV off for Schottky and Frenkel pairs, nearly all in halides, and a like calculation of neutral oxygen vacancies was 0.8 eV off."}, "notes": ["Charges from +2 to −2 were calculated, in a supercell of 80 atoms whose images lie 10.5 Å apart. There, at one mean-value k-point, away from Γ, VASP relaxed 43 defect structures with PBEsol, and then, with r²SCAN, the best at each charge that the defect held. A relaxation stops, often at its first step in the second functional, once it is predicted to gain under 4 meV more in the first or 8 meV in the second, and that gain is counted. One that runs out of steps may have up to 50 meV left. The size correction (after Kumagai and Oba) uses a static permittivity of 6.3 to 9.4 by axis.", "The remaining notes are on the crystal's structure and ground state.", "The gap in r²SCAN is typically 20 to 30% too narrow, by our tests."], "caution": "Some of these results are doubtful; see the notes after them.", "structure": {"cell": {"a": 5.246, "b": 6.393, "c": 7.343}, "sites": [["Sr", "2a", 0, 0.1115, 0], ["Ca", "2b", 0.5, 0.4823, 0.2947], ["C", "2a", 0, 0.4139, 0.5835], ["C", "2b", 0.5, 0.0383, 0.3222], ["O", "2a", 0, 0.2436, 0.6702], ["O", "2b", 0.5, 0.1504, 0.881], ["O", "4c", 0.211, 0.4923, 0.041], ["O", "4c", 0.2884, 0.1372, 0.2967]], "relaxed_in": "r²SCAN", "starting_structure": "a calculated one from the Materials Project"}, "values": {"host_band_gap_eV": 6.79, "stable_charges": [0, -1, -2], "further_charges_may_be_stable": true, "transition_levels": [{"charges": "0/-1", "above_valence_band_eV": null, "below_conduction_band_eV": null}, {"charges": "-1/-2", "above_valence_band_eV": 2.46, "below_conduction_band_eV": 4.32, "kind": "hole localised at the defect"}], "formation_energy_with_fermi_level_at_valence_band_top_eV": {"+2": 4.52, "0": 4.01, "-1": 4.17, "-2": 6.63}, "formation_energy_with_fermi_level_in_mid_gap_eV": -0.16, "growth_for_these_energies": {"favours_the_defect": "most", "chemical_potentials_from_elements_at_0_K_eV": {"Sr": -7.12}, "in_equilibrium_with": ["O₂ gas at 1000 K and 1 bar", "solid SrCO₃ from the Materials Project", "solid CO₂ from the Materials Project"]}, "opposite_growth": {"chemical_potentials_from_elements_at_0_K_eV": {"Sr": -3.72}, "in_equilibrium_with": ["elemental C", "solid CaCO₃ from the Materials Project", "solid SrCO₃ from the Materials Project", "solid CaO from the Materials Project"], "adds_to_formation_energy_eV": 3.4}, "unpaired_electrons": {"0": 0, "-1": 1, "-2": 0}, "capture_of_a_carrier": {"charge_before": -1, "captures": "electron", "zero_phonon_line_eV": 4.32, "relaxation_energy_eV": 1.66, "mean_phonon_energy_meV": 83, "huang_rhys_factor": null, "classical_barrier_to_nonradiative_capture_eV": 1.07, "emission_peak_if_radiative_eV": 2.66, "emission_width_at_300_K_eV": 0.91}}, "ground_state": {"method": "r²SCAN", "program": "our DFT code", "energy_above_hull_meV_per_atom": 3, "magnetic_order": "none"}, "notes_on_the_results": {"notes": ["Aligned by the mean electrostatic potential, HSE06's valence-band top lies 0.88 eV below r²SCAN's, and its conduction-band bottom 0.43 eV above r²SCAN's, whose gap is 5.48 eV with the supercell's settings. Unless it is said below, a deep level stays put while those edges move, so its depth changes by that edge's shift.", "The level (0/−1) isn't settled, since if the localised hole comes out too deep, it comes out too near the valence band. The crossing (0/−2) doesn't depend on that, and lies 1.31 eV above the valence-band top. At the level (−1/−2) the hole is localised on a single O (one with 1 C, 1 Ca and 1 Sr neighbours). Its energy is taken from the orbital that it empties, in the distorted cell with that orbital filled, since r²SCAN would spread it out, and moves with the valence-band top from r²SCAN to HSE06. No positive state was found to be stable in the gap (though the crossing (+2/0) lies only 0.25 eV inside the valence band).", "At a charge of −2, its 10 nearest O (at first 2.56 to 2.78 Å away) move by 0.1 to 0.7 Å outwards, and its 3 nearest C (at first 3.09 Å away) move about 0.1 Å outwards. At a charge of 0, one O atom nearby moves 1.3 Å, and then has 1 C at 1.42 Å and 1 O at 1.49 Å, while one other O atom moves 1.0 Å towards the site. At a charge of −1 the defect has the localised hole. 65% of its orbital is on one O, with 31% in all on two more O nearby. The first O's bond to C, of 1.28 Å, lengthens by 0.01 Å, its bond to Ca, of 2.41 Å, lengthens by 0.75 Å, and its bond to Sr, of 2.53 Å, lengthens by 0.17 Å. The O moves 0.49 Å relative to those neighbours.", "At a charge of +2 it or the atoms near it can rearrange, but the best such structure that was found misses being stable by 0.51 eV where it comes nearest: one O atom nearby moves 2.1 Å, and then has 2 O at 1.45 Å, while one other O atom moves 1.6 Å towards the site.", "These energies put the crystal 3 meV per atom above its competing phases of other formulas, which is within the functional's error, so it is taken as level with them, which narrows the chemical potentials' range or fixes them.", "At a charge of −1 the defect can capture an electron from the conduction-band bottom, which frees 4.32 eV. The atoms then move, by 5.2 amu^½ Å in mass-weighted distance, and give 1.66 eV to phonons, so the emission peaks at 2.66 eV. Of that relaxation, 0.49 eV is the correction for the cell's size, mostly for the ions' polarisation beyond it. The motion and its forces are only those within the cell. By the forces that set off that motion, the phonons' mean energy is 83 meV, and so the Huang–Rhys factor is 20. That makes the band 0.88 eV wide at half its height in the cold, and 0.91 eV at 300 K. The two states' parabolas cross 1.1 eV up, which is the classical barrier to capture without light. Any error in HSE06's gap passes into these energies. Stiff modes rule the phonons' mean energy, and far softer ones the atoms' motion, so that Huang–Rhys factor can't be trusted. The electron is taken from its band's edge, though by this method it first traps itself in this crystal, by 1.77 eV, which would lower the zero-phonon line by as much. In our tests in GaN, this method's emission peaks were 0.15 to 0.9 eV too low.", "At a charge of +2 and 0 at least one starting structure didn't settle, or rearranged the whole cell, and is left out. At a charge of 0 or above, the vacancy's holes can bond the anions around it in many ways. So further starting structures brought those anions together, or moved one towards the empty site. The most promising new structures, if any, were also relaxed in r²SCAN, and count where it finds them clearly lower. A still lower one isn't ruled out.", "With the Fermi level at the conduction-band bottom, Ca on Sr's site and a distant vacancy of Ca together cost 2.5 eV less, so there this vacancy may turn into such a pair. By this method a hole also traps itself in the perfect crystal, by 0.97 eV, so no more than the rest of its depth binds it to the defect.", "These numbers aren't settled, and are only for information. Counted from the valence-band top, the runs put the level (0/−1) at 0.15 eV.", "O₂ is taken as no richer than at 1000 K and 1 bar, and all else is at 0 K. With the Fermi level less than 3.47 eV below the conduction-band bottom its energy is below zero, so it would form until it had pushed the Fermi level back.", "The charge −1 may not be stable, since its hole moves with a band edge that may lie far beyond HSE06's. Only the nearest neighbours are listed, so longer bonds may be left out. HSE06 often makes so wide a gap too narrow, by a few tenths of an eV or, in the widest, by over 2 eV, so levels may lie further from one edge or both than is given, and one just inside the true gap may be missed. The edges' error also passes into the formation energies of charged states, and of those with a shallow or localised carrier."]}, "run_times": {"this_property": ["Our DFT code, r²SCAN single point (20 atoms, 54 k-points): 20 s on 4 vCPUs (AMD EPYC).", "Our DFT code, HSE06 single point with band energies (20 atoms, 24 k-points, bands at 2 k-points): 55 s on 16 vCPUs (AMD EPYC).", "Our DFT code, r²SCAN single point with band energies (20 atoms, 72 k-points, bands at 4 k-points): 20 s on 4 vCPUs (AMD EPYC).", "Our DFT code, r²SCAN DFPT Γ-point phonons, permittivity and Born charges with their ground state (20 atoms, 54 k-points, further k-points of its own for the field's response): 51 s on 16 vCPUs (AMD EPYC).", "pydefect, finite-size charge corrections, 31 runs: 2 to 7 s each on 4 vCPUs (AMD EPYC), summing to 87 s.", "Its runs, timed or not, include those on the perfect crystal, and any on an element, but not those behind its hull of competing phases."]}}